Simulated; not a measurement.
{"series": "The ions of MnClₙ, in the gas", "what_changes": "the number of Cl ligands, n", "about": "These values are gathered from the members' own records, and the series may have further members that aren't given here. A pair of members is compared in the methods that have both. The methods disagree on it if two put it in opposite orders, each by more than any stated margin, and it's otherwise too close to tell if one is within that margin. Signs are counted likewise. A percentage is null where the mean size is within the margin. Agreement between methods doesn't show that they're right.", "quantities": [{"quantity": "the vertical ionisation energy, in eV", "methods_and_checks": ["Single points in PySCF, in a triple-zeta basis with diffuse functions (quadruple zeta for CCSD(T)), on ωB97X-D3(BJ) structures, with a shared spin–orbit shift and, unless the value is vertical, zero-point energy. A member may never have been made. The check that follows covers only the members that are marked as within it. On 24 measured vertical ionisation energies of transition metals' compounds (d⁰ and d¹⁰ halides and oxides, metallocenes and two carbonyls), ωB97M-V is off by a mean of 0.22 eV (2.3%), which passes the limit of 5% that was set beforehand, as do its trends."], "members": [{"member": "MnCl", "ωB97M-V": 7.9, "PBE0-D3(BJ)": 8.01, "r²SCAN-D4": 8.1, "B2GP-PLYP-D3(BJ)": 7.96, "CCSD(T)": 8.03}, {"member": "MnCl2", "note": "In ωB97M-V, MnCl2⁺ at the neutral's structure is a mixture of spins (⟨S²⟩ is 6.62, against 6.00 for a pure quintet), and no energy is corrected for that.", "ωB97M-V": 11.05, "PBE0-D3(BJ)": 10.66, "r²SCAN-D4": 10.37, "B2GP-PLYP-D3(BJ)": 11.0, "CCSD(T)": 11.13}, {"member": "MnCl3", "note": "In ωB97M-V, MnCl3⁺ at the neutral's structure is a mixture of spins (⟨S²⟩ is 4.37, against 3.75 for a pure quartet), and no energy is corrected for that. In B2GP-PLYP-D3(BJ), MnCl3⁺ at the neutral's structure slid away from the electronic state that it started in.", "ωB97M-V": 11.17, "PBE0-D3(BJ)": 10.82, "r²SCAN-D4": 10.35, "B2GP-PLYP-D3(BJ)": 11.39, "CCSD(T)": 11.22}], "agreement": {"margin": 0.05, "all methods": {"on_each_member's_sign": {"agree": 3, "disagree": 0}, "on_each_pair's_order": {"agree": 2, "disagree": 0, "too_close_to_tell": 1}}, "PBE0-D3(BJ) against ωB97M-V": {"on_each_member's_sign": {"agree": 3, "disagree": 0}, "on_each_pair's_order": {"agree": 3, "disagree": 0}, "mean_difference": -0.21, "mean_absolute_difference_as_percent_of_the_mean_size": 2.8, "mean_absolute_difference_in_changes_between_members_as_percent_of_their_mean_size": 15.3}, "r²SCAN-D4 against ωB97M-V": {"on_each_member's_sign": {"agree": 3, "disagree": 0}, "on_each_pair's_order": {"agree": 2, "disagree": 0, "too_close_to_tell": 1}, "mean_difference": -0.433, "mean_absolute_difference_as_percent_of_the_mean_size": 5.6, "mean_absolute_difference_in_changes_between_members_as_percent_of_their_mean_size": 31.2}, "B2GP-PLYP-D3(BJ) against ωB97M-V": {"on_each_member's_sign": {"agree": 3, "disagree": 0}, "on_each_pair's_order": {"agree": 3, "disagree": 0}, "mean_difference": 0.0767, "mean_absolute_difference_as_percent_of_the_mean_size": 1.1, "mean_absolute_difference_in_changes_between_members_as_percent_of_their_mean_size": 8.3}, "CCSD(T) against ωB97M-V": {"on_each_member's_sign": {"agree": 3, "disagree": 0}, "on_each_pair's_order": {"agree": 3, "disagree": 0}, "mean_difference": 0.0867, "mean_absolute_difference_as_percent_of_the_mean_size": 0.9, "mean_absolute_difference_in_changes_between_members_as_percent_of_their_mean_size": 2.4}}}, {"quantity": "the adiabatic ionisation energy, in eV", "methods_and_checks": ["Single points in PySCF, in a triple-zeta basis with diffuse functions (quadruple zeta for CCSD(T)), on ωB97X-D3(BJ) structures, with a shared spin–orbit shift and, unless the value is vertical, zero-point energy. A member may never have been made. Each ion has the lowest form that any start reached. Other isomers weren't searched for, and may lie lower. The check that follows covers only the members that are marked as within it. On 23 measured adiabatic ionisation energies of transition metals' compounds (small oxides, carbonyls, Cp compounds and three monofluorides), ωB97M-V is off by a mean of 0.22 eV (2.9%), which passes the limit of 5% that was set beforehand, as do its trends."], "members": [{"member": "MnCl", "ωB97M-V": 7.76, "PBE0-D3(BJ)": 7.86, "r²SCAN-D4": 7.93, "B2GP-PLYP-D3(BJ)": 7.85, "CCSD(T)": 7.89}, {"member": "MnCl2", "note": "In the reference determinant of CCSD(T), MnCl2⁺ is a mixture of spins (⟨S²⟩ is 6.48, against 6.00 for a pure quintet), which makes CCSD(T) and B2GP-PLYP-D3(BJ) less sure.", "ωB97M-V": 10.76, "PBE0-D3(BJ)": 10.6, "r²SCAN-D4": 10.23, "B2GP-PLYP-D3(BJ)": 10.96, "CCSD(T)": 10.87}, {"member": "MnCl3", "note": "MnCl3⁺ has 1 new Cl–Cl contact at a bonding distance (2.01 Å). So this value isn't comparable with an intact ion's. In r²SCAN-D4 the adiabatic ionisation energy is above the vertical one, by up to 0.57 eV in electronic energy, which a method's own lowest structures and states couldn't give. These are single points on ωB97X-D3(BJ)'s, so at least one of the two values is poor there.", "ωB97M-V": 10.28, "PBE0-D3(BJ)": 10.39, "r²SCAN-D4": 10.91, "B2GP-PLYP-D3(BJ)": 10.29, "CCSD(T)": 10.3}], "agreement": {"margin": 0.05, "all methods": {"on_each_member's_sign": {"agree": 3, "disagree": 0}, "on_each_pair's_order": {"agree": 2, "disagree": 1}}, "PBE0-D3(BJ) against ωB97M-V": {"on_each_member's_sign": {"agree": 3, "disagree": 0}, "on_each_pair's_order": {"agree": 3, "disagree": 0}, "mean_difference": 0.0167, "mean_absolute_difference_as_percent_of_the_mean_size": 1.3, "mean_absolute_difference_in_changes_between_members_as_percent_of_their_mean_size": 9.0}, "r²SCAN-D4 against ωB97M-V": {"on_each_member's_sign": {"agree": 3, "disagree": 0}, "on_each_pair's_order": {"agree": 2, "disagree": 1}, "mean_difference": 0.09, "mean_absolute_difference_as_percent_of_the_mean_size": 4.6, "mean_absolute_difference_in_changes_between_members_as_percent_of_their_mean_size": 38.7}, "B2GP-PLYP-D3(BJ) against ωB97M-V": {"on_each_member's_sign": {"agree": 3, "disagree": 0}, "on_each_pair's_order": {"agree": 3, "disagree": 0}, "mean_difference": 0.1, "mean_absolute_difference_as_percent_of_the_mean_size": 1.0, "mean_absolute_difference_in_changes_between_members_as_percent_of_their_mean_size": 6.3}, "CCSD(T) against ωB97M-V": {"on_each_member's_sign": {"agree": 3, "disagree": 0}, "on_each_pair's_order": {"agree": 3, "disagree": 0}, "mean_difference": 0.0867, "mean_absolute_difference_as_percent_of_the_mean_size": 0.9, "mean_absolute_difference_in_changes_between_members_as_percent_of_their_mean_size": 3.7}}}, {"quantity": "the adiabatic electron affinity, in eV", "methods_and_checks": ["Single points in PySCF, in a triple-zeta basis with diffuse functions (quadruple zeta for CCSD(T)), on ωB97X-D3(BJ) structures, with a shared spin–orbit shift and, unless the value is vertical, zero-point energy. A member may never have been made. Each ion has the lowest form that any start reached. Other isomers weren't searched for, and may lie lower. The check that follows covers only the members that are marked as within it. On 36 measured adiabatic electron affinities of transition metals' compounds (mostly oxides and carbonyls, with only two halides), ωB97M-V is off by a mean of 0.20 eV (9.8%), which passes the limit of 12% that was set beforehand, as do its trends."], "members": [{"member": "MnCl", "ωB97M-V": 1.54, "PBE0-D3(BJ)": 1.21, "r²SCAN-D4": 1.11, "B2GP-PLYP-D3(BJ)": 1.36, "CCSD(T)": 1.41}, {"member": "MnCl2", "note": "In the reference determinant of B2GP-PLYP-D3(BJ), MnCl2⁻ is a mixture of spins (⟨S²⟩ is 6.61, against 6.00 for a pure quintet), which makes B2GP-PLYP-D3(BJ) less sure.", "ωB97M-V": 1.62, "PBE0-D3(BJ)": 1.33, "r²SCAN-D4": 1.33, "B2GP-PLYP-D3(BJ)": 1.28, "CCSD(T)": 1.35}, {"member": "MnCl3", "ωB97M-V": 4.75, "PBE0-D3(BJ)": 4.48, "r²SCAN-D4": 4.05, "B2GP-PLYP-D3(BJ)": 4.78, "CCSD(T)": 4.79}], "agreement": {"margin": 0.05, "all methods": {"on_each_member's_sign": {"agree": 3, "disagree": 0}, "on_each_pair's_order": {"agree": 2, "disagree": 1}}, "PBE0-D3(BJ) against ωB97M-V": {"on_each_member's_sign": {"agree": 3, "disagree": 0}, "on_each_pair's_order": {"agree": 3, "disagree": 0}, "mean_difference": -0.297, "mean_absolute_difference_as_percent_of_the_mean_size": 11.3, "mean_absolute_difference_in_changes_between_members_as_percent_of_their_mean_size": 1.9}, "r²SCAN-D4 against ωB97M-V": {"on_each_member's_sign": {"agree": 3, "disagree": 0}, "on_each_pair's_order": {"agree": 3, "disagree": 0}, "mean_difference": -0.473, "mean_absolute_difference_as_percent_of_the_mean_size": 18.0, "mean_absolute_difference_in_changes_between_members_as_percent_of_their_mean_size": 12.8}, "B2GP-PLYP-D3(BJ) against ωB97M-V": {"on_each_member's_sign": {"agree": 3, "disagree": 0}, "on_each_pair's_order": {"agree": 2, "disagree": 1}, "mean_difference": -0.163, "mean_absolute_difference_as_percent_of_the_mean_size": 7.0, "mean_absolute_difference_in_changes_between_members_as_percent_of_their_mean_size": 11.5}, "CCSD(T) against ωB97M-V": {"on_each_member's_sign": {"agree": 3, "disagree": 0}, "on_each_pair's_order": {"agree": 2, "disagree": 1}, "mean_difference": -0.12, "mean_absolute_difference_as_percent_of_the_mean_size": 5.6, "mean_absolute_difference_in_changes_between_members_as_percent_of_their_mean_size": 9.7}}}, {"quantity": "the peak of the total cross section for ionisation by electrons, in Å²", "methods_and_checks": ["The binary-encounter-Bethe (BEB) model, on PySCF's Hartree–Fock orbitals with its threshold moved to DFT's ionisation energy, or on G₀W₀'s levels from ωB97X-D3(BJ). Both have core potentials beyond Ne. On 1 measured peak cross section of a transition metal's compound, BEB on Hartree–Fock's levels is off by 0.30 Å² (2.0%), but that is too few to judge."], "members": [{"member": "MnCl", "BEB on Hartree–Fock's levels": 7.12, "BEB on G₀W₀'s levels": 7.56}, {"member": "MnCl2", "BEB on Hartree–Fock's levels": 9.4, "BEB on G₀W₀'s levels": 10.2}, {"member": "MnCl3", "BEB on Hartree–Fock's levels": 11.6, "BEB on G₀W₀'s levels": 13.1}], "agreement": {"BEB on G₀W₀'s levels against BEB on Hartree–Fock's levels": {"on_each_member's_sign": {"agree": 3, "disagree": 0}, "on_each_pair's_order": {"agree": 3, "disagree": 0}, "mean_difference": 0.913, "mean_absolute_difference_as_percent_of_the_mean_size": 9.7, "mean_absolute_difference_in_changes_between_members_as_percent_of_their_mean_size": 23.7}}}, {"quantity": "the mean static electronic polarisability, in Å³", "methods_and_checks": ["ωB97M-V without its VV10 term, in PySCF, with all electrons in x2c-TZVPPall and diffuse functions. The polarisability is the electronic part alone, from the dipole in small static fields. The check that follows covers only the members that are marked as within it. On 16 measured polarisabilities (of hydrides, halides, three metallocenes and OsO4), ωB97M-V is off by a mean of 0.31 Å³ (3.6%), which passes the limit of 6% that was set beforehand, as do its trends."], "members": [{"member": "MnCl", "ωB97M-V": 9.06}, {"member": "MnCl2", "ωB97M-V": 8.24}, {"member": "MnCl3", "ωB97M-V": 11.8}]}]}